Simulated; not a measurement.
{"formula": "SbP", "space_group": "C2/m", "property": "one free layer's structure and bands, and the energy to peel it off the crystal", "method": {"name": "r²SCAN+rVV10", "program": "dft", "known_error": "In our tests its exfoliation energies lay within the wide scatter of measurements for three crystals and 35% under the one measurement for a fourth, and of gapless layers only graphene has been compared, whose work function it put 0.3 eV too low."}, "notes": ["The layer's values leave out spin–orbit coupling.", "The layer was relaxed with about 14 Å of vacuum between its images, keeping its symmetry, and wasn't tested for distortions or unstable vibrations. Its cell is converged to about 0.3% by its stress, with any steps made between relaxations in fixed cells.", "The space group and the ground state are the bulk crystal's, as are the sizes of the errors in the later notes, though their warnings about the method hold for the layer too."], "caution": "Some of these results are doubtful; see the notes after them.", "structure": {"free_layer": {"layer_group_in_its_standard_setting": "c2/m11", "cell": {"a": 3.202, "b": 6.064, "gamma": 105.31}, "columns": ["element", "x", "y", "height_Å"], "atoms": [["Sb", 0.0363, 0.0726, -1.352], ["Sb", 0.9637, 0.9274, 1.352], ["P", 0.2508, 0.5015, -0.758], ["P", 0.7492, 0.4985, 0.758]], "relaxed_in": "r²SCAN+rVV10"}, "bulk_crystal": {"cell": {"a": 11.768, "b": 3.194, "c": 5.713, "beta": 106.49}, "sites": [["Sb", "4i", 0.0712, 0, 0.2507], ["P", "4i", 0.2695, 0, 0.1381]], "relaxed_in": "r²SCAN+rVV10", "starting_structure": "a calculated one from the Alexandria database"}}, "values": {"exfoliation_energy_meV_per_Å2": 25.0, "exfoliation_energy_meV_per_atom": 118, "layer_band_gap_eV": 0.0, "layer_states_at_fermi_level_per_eV_per_atom": 0.12, "layer_work_function_eV": 4.6, "layer_magnetic_order": "none", "layer_thickness_between_outermost_nuclei_Å": 2.7, "layer_strain_when_freed_percent": {"least": -0.6, "greatest": 0.2}, "layer_spacing_in_the_crystal_Å": 5.48, "shortest_contact_between_layers_Å": 3.69}, "ground_state": {"method": "r²SCAN+rVV10", "program": "dft", "energy_above_hull_meV_per_atom": 73, "magnetic_order": "none"}, "notes_on_the_results": {"notes": ["The shortest contact between the crystal's layers is Sb–Sb, which may be partly a chemical bond, unlike those in the van der Waals crystals of our tests."]}, "run_times": {"this_property": ["r²SCAN+rVV10 single point, 6 runs (4 atoms, 1,836 k-points): 9 to 17 s each on 16 vCPUs, summing to 77 s.", "r²SCAN+rVV10 single point, 2 runs (4 atoms, 153 k-points, cell with vacuum): 15 to 20 s each on 4 vCPUs.", "r²SCAN+rVV10 relaxation in a fixed cell, 4 runs (4 atoms, 153 k-points, cell with vacuum): from 6 s (6 steps) to 23 s (5 steps) on 16 vCPUs, summing to 51 s.", "r²SCAN+rVV10 single point with band energies (4 atoms, 153 k-points, bands at 180 k-points, cell with vacuum): 13 s on 16 vCPUs (AMD EPYC).", "Together these used 40 vCPU-minutes."]}}